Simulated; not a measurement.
{"formula": "Cs2NaAsO4", "space_group": "P2_1/m", "property": "spin–orbit splittings at the band edges", "method": {"name": "r²SCAN with spin–orbit coupling", "program": "dft", "known_error": "In our tests on 11 semiconductors with no atom heavier than tellurium, r²SCAN's split-off energies were typically 5% under the measured ones (in Carrier and Wei, arXiv:cond-mat/0403409), while its gaps are usually too narrow, and its spin splittings have had only one test against measurement (Sakano et al., arXiv:1205.3005)."}, "notes": ["The bands, and so the gap, were made self-consistent with spin–orbit coupling, with no atom moved.", "The crystal has an inversion, which with time reversal keeps every level twofold, so no band's spins are split.", "Coordinates of k are in the reciprocal axes of the conventional cell.", "The remaining notes are on the crystal's structure and ground state.", "The gap in r²SCAN is typically 20 to 30% too narrow, by our tests."], "structure": {"cell": {"a": 6.052, "b": 6.158, "c": 8.29, "beta": 92.25}, "sites": [["Cs", "2e", 0.1639, 0.25, 0.1878], ["Cs", "2e", 0.7017, 0.25, 0.4934], ["Na", "2e", 0.6389, 0.25, 0.9775], ["As", "2e", 0.2132, 0.25, 0.7613], ["O", "2e", 0.2023, 0.25, 0.5567], ["O", "2e", 0.9526, 0.25, 0.8306], ["O", "4f", 0.3543, 0.0283, 0.8325]], "relaxed_in": "r²SCAN", "starting_structure": "a measured one from the Crystallography Open Database"}, "values": {"r²SCAN_gap_without_the_coupling_eV": 4.61, "r²SCAN_gap_with_the_coupling_eV": 4.61, "valence_top_at": "near k = (0.46, 0, −0.46)", "conduction_bottom_at": "Γ", "valence_spin_splitting_meV": 0, "valence_spin_splitting_coefficient_α_eV_Å": 0, "conduction_spin_splitting_meV": 0, "conduction_spin_splitting_coefficient_α_eV_Å": 0}, "ground_state": {"method": "r²SCAN", "program": "dft", "energy_above_hull_meV_per_atom": 0, "magnetic_order": "none"}, "notes_on_the_results": {"notes": ["Without the coupling, neither edge is a threefold level that lies clear of the other bands, so no split-off energy is given."]}, "run_times": {"this_property": ["r²SCAN+SOC single point with band energies (16 atoms, 36 k-points, with a search for the band edges over many further k-points): 19 s on 16 vCPUs (AMD EPYC)."]}}